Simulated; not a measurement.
{"formula": "V2CrNi", "space_group": "P4/mmm", "property": "Bader charges", "method": {"name": "r²SCAN, with Bader's analysis of the density", "program": "our DFT code", "known_error": "In our tests on over 100 crystals, our DFT code's and VASP's mean charges of an element differed by 0.01 e in the median, and by about 0.3 e at most, in perchlorates, where our DFT code's match a calculation with all the electrons."}, "notes": ["A Bader charge is not an oxidation state: in a salt it's usually smaller, and in an alloy it also counts how the atoms share the space.", "Our own script averages the atoms' charges, and gives any maximum of the density on a bond between two like atoms of a non-metal or metalloid to those atoms.", "Electrons between the atoms, as in an electride, count as an atom's unless the density has a maximum there.", "The remaining notes are on the crystal's structure and ground state.", "r²SCAN puts the magnetic metals Cr, Fe and Co too low in energy beside many of their compounds, so one that has been made can seem unstable, most of all where that element is among its competing phases.", "r²SCAN can give a metal moments that are too large, or that the real one lacks, and can choose the wrong order."], "values": {"mean_charges_e": {"V": 0.72, "Cr": -0.29, "Ni": -1.16}, "mean_basin_volumes_Å3": {"V": 10.8, "Cr": 13.3, "Ni": 14.9}}, "structure": {"cell": {"a": 4.093, "c": 2.977}, "sites": [["V", "2e", 0, 0.5, 0.5], ["Cr", "1a", 0, 0, 0], ["Ni", "1c", 0.5, 0.5, 0]], "relaxed_in": "r²SCAN", "starting_structure": "a calculated one from the Alexandria database"}, "ground_state": {"method": "r²SCAN", "program": "our DFT code", "energy_above_hull_meV_per_atom": 63, "magnetic_order": "ferrimagnetic"}, "run_times": {"this_property": ["Our DFT code, r²SCAN single point with Bader charges (4 atoms, 4,312 k-points, spin-polarised): 2.3 min on 4 vCPUs (Intel Xeon)."]}}